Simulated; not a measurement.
{"formula": "Sr5ZnGa2", "space_group": "I4/mcm", "property": "magnetic ground state among collinear orders", "method": {"name": "r²SCAN", "program": "dft", "known_error": "On metals with no moment on V to Ni or in an f shell in our tests, it told rightly whether a magnet has a net moment or is an antiferromagnet in 4 of 7, gave moments to 7 of 18 that have no magnetic order, and made weak magnets' moments several times too large. Its competing phases and elements may have used any of our builds. Put on one zero, their energies agreed within 0.13 meV per atom in nine of ten, but about one magnetic run in fifty ended in another state."}, "notes": ["The moments are spins alone, and a site's is that within a sphere whose radius is about 0.4 of its atom's shortest bond.", "r²SCAN can give a metal moments that are too large, or that the real one lacks, and can choose the wrong order."], "caution": "Some of these results are doubtful; see the notes after them.", "values": {"magnetic_order": "ferromagnetic", "kind_of_order_is_decided_in_this_method": true, "net_moment_μB_per_formula_unit": 0.44, "magnetisation_T": 0.018, "site_moments_μB": {"Zn": 0.33}, "spin_polarisation_at_fermi_level_percent": -19, "list_of_orders": [{"order": "parallel spins", "energy_meV_per_magnetic_atom": 0}, {"order": "spins opposed in none of the Zn–Zn pairs at 5.90 Å and all at 8.23 Å (0.2 μB on Zn)", "energy_meV_per_magnetic_atom": 30}, {"order": "spins opposed in 1/4 of the Zn–Zn pairs at 5.90 Å and none at 8.23 Å (0.2 μB on Zn)", "energy_meV_per_magnetic_atom": 34}, {"order": "spins opposed in half of the Zn–Zn pairs at 5.90 Å and half at 8.23 Å (0.2 μB on Zn)", "energy_meV_per_magnetic_atom": 36}]}, "structure": {"cell": {"a": 8.345, "c": 16.468}, "sites": [["Sr", "4c", 0, 0, 0], ["Sr", "16l", 0.1763, 0.6763, 0.1432], ["Zn", "4a", 0, 0, 0.25], ["Ga", "8h", 0.3952, 0.8952, 0]], "relaxed_in": "r²SCAN", "starting_structure": "a calculated one from the Alexandria database"}, "ground_state": {"method": "r²SCAN", "program": "dft", "energy_above_hull_meV_per_atom": 17}, "notes_on_the_results": {"notes": ["By their coarse meshes of k-points, the list's energies can be several meV off.", "The polarisation is averaged over about 0.1 eV, and is negative since it favours the minority spin.", "This is the lowest state found from nine collinear starts. The list's distances and energies, per Zn, are from rougher runs with fewer k-points, on the structure relaxed from parallel spins. With the two compared states relaxed and with the full k-points, the best other state lies 29 meV per Zn higher. The list leaves out the state without moments, which lies at +68."]}}